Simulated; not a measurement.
{"formula": "HfFe3Zn9", "space_group": "C2/m", "property": "relaxed structure and formation energy", "method": {"name": "r²SCAN", "program": "dft", "known_error": "On magnetic metals in our tests, it missed measured formation enthalpies by 0.08 eV per atom and volumes by 2% on average. Its competing phases and elements may have used any of our builds. Put on one zero, their energies agreed within 0.13 meV per atom in nine of ten, but about one magnetic run in fifty ended in another state."}, "notes": ["A learned potential took the relaxation's first steps, and DFT finished it. No distortion of lower symmetry was looked for, except any that an order of spins or orbitals brings, so the crystal may be unstable against one.", "The values with spin–orbit coupling rest on a further run, with no atom moved and the spins started along c. All the others leave it out.", "The hull is built from a list of measured and predicted phases of these elements, in the same method. Most of those were relaxed by a learned potential and then loosely by DFT, which in a few left the potential's cell as it was.", "In our tests the cohesive energies of 22 transition metals missed by 0.4 eV per atom on average, and a compound carries its elements' errors in proportion.", "The states at the Fermi level are averaged over about 0.1 eV.", "A label such as Fe1 counts that element's sites, in the structure's order.", "The formation energy is relative to hcp Hf, ferromagnetic bcc Fe and hcp Zn.", "Our list of phases has no other structure of this formula, so none was compared.", "r²SCAN puts the magnetic metals Cr, Fe and Co too low in energy beside many of their compounds, so one that has been made can seem unstable, most of all where that element is among its competing phases. In our tests, the formation energies of CoSb, Co₂P, Zr₂Co, HfCo₂, FeGe, FeSi and Cr₃Si lay about 0.1 to 0.2 eV per atom above measured ones, but those of Pt's alloys with Cr or Fe (CrPt₃, FePt, FePt₃ and Fe₃Pt) lay about as far below.", "r²SCAN can give a metal moments that are too large, or that the real one lacks, and can choose the wrong order."], "structure": {"cell": {"a": 5.03, "b": 12.085, "c": 6.501, "beta": 111.71}, "sites": [["Hf", "2a", 0, 0, 0], ["Fe", "2c", 0, 0, 0.5], ["Fe", "4e", 0.25, 0.25, 0], ["Zn", "2d", 0, 0.5, 0.5], ["Zn", "8j", 0.1089, 0.3911, 0.216], ["Zn", "8j", 0.1572, 0.1716, 0.3388]], "relaxed_in": "r²SCAN", "before_relaxation": {"source": "a calculated one from the Alexandria database", "space_group": "C2/m", "cell": {"a": 5.052, "b": 12.011, "c": 6.594, "beta": 111.14}, "sites": [["Hf", "2a", 0, 0, 0], ["Fe", "2c", 0, 0, 0.5], ["Fe", "4e", 0.25, 0.25, 0], ["Zn", "2d", 0, 0.5, 0.5], ["Zn", "8j", 0.1096, 0.3915, 0.2143], ["Zn", "8j", 0.1499, 0.1719, 0.334]]}}, "values": {"formation_energy_eV_per_atom": -0.036, "energy_above_hull_meV_per_atom": 73, "cohesive_energy_eV_per_atom": 2.62, "band_gap_eV": 0.0, "states_at_fermi_level_per_eV_per_atom": 0.38, "unenhanced_sommerfeld_coefficient_mJ_per_K2_per_mol_of_atoms": 0.9, "density_g_per_cm3": 8.45, "volume_Å3_per_atom": 14.12, "magnetic_order": "ferrimagnetic", "kind_of_order_is_decided_in_this_method": true, "net_moment_μB_per_formula_unit": 2.48, "formation_energy_with_spin_orbit_eV_per_atom": -0.035, "band_gap_with_spin_orbit_eV": 0.0, "states_at_fermi_level_with_spin_orbit_per_eV_per_atom": 0.39, "dimensions_of_bonding": 3, "is_polar": false, "nearest_neighbours_Å": {"Fe–Zn": 2.47, "Zn–Zn": 2.49, "Hf–Zn": 2.91}, "neighbours": {"Hf": "14 Zn at 2.91 to 3.29 Å and 6 Fe (2 at 3.25 and 4 at 3.27 Å)", "Fe1": "10 Zn (4 at 2.51, 2 at 2.52 and 4 at 2.58 Å) and 2 Hf at 3.25 Å [icosahedron]", "Fe2": "8 Zn at 2.47 to 2.59 Å, 2 Fe at 2.52 Å and 2 Hf at 3.27 Å [icosahedron]", "Zn1": "8 Zn (4 at 2.49 and 4 at 2.65 Å), 2 Fe at 2.52 Å and 2 Hf at 3.29 Å [icosahedron]", "Zn2": "3 Fe (1 at 2.47, 1 at 2.50 and 1 at 2.51 Å), 7 Zn at 2.49 to 2.80 Å and 2 Hf at 3.10 and 3.15 Å [distorted icosahedron]", "Zn3": "3 Fe (1 at 2.57, 1 at 2.58 and 1 at 2.59 Å), 9 Zn at 2.65 to 3.15 Å and 1 Hf at 2.91 Å"}, "lowest_mixture_of_other_formulas": [{"formula": "Hf5Zn39", "space_group": "C2/m", "share_of_atoms": 0.677, "formation_energy_eV_per_atom": -0.155, "structure_is_by_analogy": true}, {"formula": "Fe", "share_of_atoms": 0.19}, {"formula": "Fe4Zn9", "space_group": "I-43m", "share_of_atoms": 0.133, "formation_energy_eV_per_atom": -0.031, "structure_is_from": "the Materials Project"}], "energy_above_that_mixture_meV_per_atom": 73}, "run_times": {"relaxation_and_ground_state": ["The learned potential PET-OMat, first guess at the structure, which DFT may not use (13 atoms): 12 s on 4 vCPUs (AMD EPYC).", "r²SCAN single point, 2 runs (13 atoms): 24 s (48 k-points, spin-polarised) and 24 s (192 k-points, light settings) on 4 vCPUs (Intel Xeon).", "r²SCAN single point, 14 runs (spin-polarised): from 17 s (13 atoms, 192 k-points, light settings) to 2.2 min (26 atoms, 96 k-points, light settings) on 16 vCPUs, summing to 13 min.", "r²SCAN relaxation, 3 runs (spin-polarised): from 18 s (13 atoms, 240 k-points, 5 steps) to 69 s (26 atoms, 108 k-points, 7 steps) on 16 vCPUs (AMD EPYC), summing to 2.0 min.", "r²SCAN single point with band energies (13 atoms, 480 k-points, bands at 338 k-points, spin-polarised): 53 s on 16 vCPUs (Intel Xeon).", "r²SCAN single point with density of states (13 atoms, 108 k-points, 864-point k-mesh for the density of states, spin-polarised): 26 s on 16 vCPUs (Intel Xeon).", "r²SCAN+SOC single point with density of states (13 atoms, 108 k-points, 864-point k-mesh for the density of states): 84 s on 16 vCPUs (AMD EPYC).", "Together these used 4.8 vCPU-hours."]}}